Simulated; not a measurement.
{"formula": "NaBa3RuO6", "space_group": "R-3c", "property": "magnetic ground state among collinear orders", "method": {"name": "r²SCAN", "program": "dft", "known_error": "On insulators without a U in our tests, it told rightly whether a magnet has a net moment or is an antiferromagnet in 124 of 135, missed measured ordered moments by 0.4 μB on average, and gave an order to 9 of 22 that really have none. Its competing phases and elements may have used one too. Put on one zero, their energies agreed within 0.13 meV per atom in nine of ten, but about one magnetic run in fifty ended in another state."}, "notes": ["The moments are spins alone, and a site's is that within a sphere whose radius is about 0.4 of its atom's shortest bond. That holds only a third to three quarters of a 4d or 5d ion's spin."], "caution": "Some of these results are doubtful; see the notes after them.", "values": {"magnetic_order": "antiferromagnetic", "kind_of_order_is_decided_in_this_method": true, "net_moment_μB_per_formula_unit": 0.0, "site_moments_μB": {"Ru": [1.59, -1.59], "O": [0.11, -0.11]}, "list_of_orders": [{"order": "the ground state's order (spins opposed in all of the Ru–Ru pairs at 5.93 Å, all at 6.18 Å and none at 7.07 Å)", "energy_meV_per_magnetic_atom": -14.8}, {"order": "spins opposed in all of the Ru–Ru pairs at 5.93 Å, 1/3 at 6.18 Å and 2/3 at 7.07 Å", "energy_meV_per_magnetic_atom": -9.8}, {"order": "spins opposed in half of the Ru–Ru pairs at 5.93 Å, half at 6.18 Å and 1/3 at 7.07 Å", "energy_meV_per_magnetic_atom": -7.3}, {"order": "spins opposed in half of the Ru–Ru pairs at 5.93 Å, half at 6.18 Å and all at 7.07 Å", "energy_meV_per_magnetic_atom": -6.8}, {"order": "parallel spins", "energy_meV_per_magnetic_atom": 0}]}, "structure": {"cell": {"a": 10.145, "c": 11.867}, "sites": [["Na", "6a", 0, 0, 0.25], ["Ba", "18e", 0.3565, 0, 0.25], ["Ru", "6b", 0, 0, 0], ["O", "36f", 0.0173, 0.1664, 0.4017]], "relaxed_in": "r²SCAN", "starting_structure": "a measured one from the Crystallography Open Database"}, "ground_state": {"method": "r²SCAN", "program": "dft", "energy_above_hull_meV_per_atom": 0}, "notes_on_the_results": {"notes": ["By their coarse meshes of k-points, the list's energies can be several meV off.", "Spins are opposed in all of the Ru–Ru pairs at 5.93 Å and in all at 6.18 Å. The spins form alternating (101) layers, 3.5 Å apart.", "This is the lowest state found from seven collinear starts. The list's distances and energies, per Ru, are from rougher runs with fewer k-points, on the structure relaxed from parallel spins. With the full k-points, and relaxed only where that promised a gain, this state lies 14.8 meV per Ru below parallel spins. Relaxing this order promised next to no gain, so its structure is the one to which the parallel start relaxed. The list leaves out further states, from −4.0 up.", "Without a U, the gap in r²SCAN of a compound with moments on an open d shell can be several times too narrow.", "The ground state leaves out spin–orbit coupling, which is strong on Ru, and can change or remove the moments, and with them the order and any gap."]}}